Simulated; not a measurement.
{"series": "Ions by the loss of NtBu from M(NtBu)(NMe2)2, in the gas", "what_changes": "the central atom, M", "about": "These values are gathered from the members' own records, and the series may have further members that aren't given here. A pair of members is compared in the methods that have both. The methods disagree on it if two put it in opposite orders, each by more than any stated margin, and it's otherwise too close to tell if one is within that margin. Signs are counted likewise. A percentage is null where the mean size is within the margin. Agreement between methods doesn't show that they're right.", "quantities": [{"quantity": "the threshold at 0 K of dissociative attachment, with the electron on what is lost, in eV", "methods_and_checks": ["A threshold is the least energy that an electron has to bring for the parts at rest, with no barrier or resonance calculated, and a negative one means that the step gives out energy. Single points in PySCF, in a triple-zeta basis with diffuse functions (quadruple zeta for CCSD(T)), on ωB97X-D3(BJ) structures, with a shared spin–orbit shift and, unless the value is vertical, zero-point energy. A member may never have been made. Each ion has the lowest form that any start reached. Other isomers weren't searched for, and may lie lower. Thresholds of attachment aren't checked against measurements."], "members": [{"member": "e⁻ + Ta(NtBu)(NMe2)2 → Ta(NMe2)2 + NtBu⁻", "ωB97M-V": 5.54, "PBE0-D3(BJ)": 5.7, "r²SCAN-D4": 5.72, "B2GP-PLYP-D3(BJ)": 5.92}, {"member": "e⁻ + Mo(NtBu)(NMe2)2 → Mo(NMe2)2 + NtBu⁻", "note": "The methods disagree on the spin of Mo(NtBu)(NMe2)2: the triplet is lower in PBE0-D3(BJ), by up to 0.02 eV. The relaxed Mo(NtBu)(NMe2)2 is taken as the singlet in every method. The double hybrid lies 0.62 eV outside the other functionals' range for this value. Either side may be wrong, as where one determinant describes a species badly.", "ωB97M-V": 4.33, "PBE0-D3(BJ)": 4.14, "r²SCAN-D4": 4.15, "B2GP-PLYP-D3(BJ)": 4.95}, {"member": "e⁻ + W(NtBu)(NMe2)2 → W(NMe2)2 + NtBu⁻", "note": "The methods disagree on the spin of W(NMe2)2: the quintet is lower in r²SCAN-D4, by up to 0.09 eV. The relaxed W(NMe2)2 is taken as the triplet in every method. The methods disagree on the spin of W(NMe2)2: the singlet is lower in r²SCAN-D4, by up to 0.10 eV. The relaxed W(NMe2)2 is taken as the triplet in every method.", "ωB97M-V": 5.39, "PBE0-D3(BJ)": 5.52, "r²SCAN-D4": 5.6, "B2GP-PLYP-D3(BJ)": 5.96}], "agreement": {"margin": 0.05, "all methods": {"on_each_member's_sign": {"agree": 3, "disagree": 0}, "on_each_pair's_order": {"agree": 2, "disagree": 0, "too_close_to_tell": 1}}, "PBE0-D3(BJ) against ωB97M-V": {"on_each_member's_sign": {"agree": 3, "disagree": 0}, "on_each_pair's_order": {"agree": 3, "disagree": 0}, "mean_difference": 0.0333, "mean_absolute_difference_as_percent_of_the_mean_size": 3.1, "mean_absolute_difference_in_changes_between_members_as_percent_of_their_mean_size": 28.9}, "r²SCAN-D4 against ωB97M-V": {"on_each_member's_sign": {"agree": 3, "disagree": 0}, "on_each_pair's_order": {"agree": 3, "disagree": 0}, "mean_difference": 0.07, "mean_absolute_difference_as_percent_of_the_mean_size": 3.7, "mean_absolute_difference_in_changes_between_members_as_percent_of_their_mean_size": 32.2}, "B2GP-PLYP-D3(BJ) against ωB97M-V": {"on_each_member's_sign": {"agree": 3, "disagree": 0}, "on_each_pair's_order": {"agree": 2, "disagree": 0, "too_close_to_tell": 1}, "mean_difference": 0.523, "mean_absolute_difference_as_percent_of_the_mean_size": 10.3, "mean_absolute_difference_in_changes_between_members_as_percent_of_their_mean_size": 19.8}}}, {"quantity": "the threshold at 0 K of dissociative ionisation, in eV", "methods_and_checks": ["A threshold is the least energy that an electron has to bring for the parts at rest, with no barrier or resonance calculated, and a negative one means that the step gives out energy. Single points in PySCF, in a triple-zeta basis with diffuse functions (quadruple zeta for CCSD(T)), on ωB97X-D3(BJ) structures, with a shared spin–orbit shift and, unless the value is vertical, zero-point energy. A member may never have been made. Each ion has the lowest form that any start reached. Other isomers weren't searched for, and may lie lower. The check that follows covers only the members that are marked as within it. On 16 measured thresholds of dissociative ionisation (of halomethanes, three hydrides and three carbonyls), ωB97M-V is off by a mean of 0.25 eV (2.1%), which passes the limit of 3% that was set beforehand, as do its trends."], "members": [{"member": "e⁻ + Ta(NtBu)(NMe2)2 → Ta(NMe2)2⁺ + NtBu + 2 e⁻", "note": "The methods disagree on the spin of Ta(NMe2)2⁺: the triplet is lower in PBE0-D3(BJ) and r²SCAN-D4, by up to 0.04 eV. The relaxed Ta(NMe2)2⁺ is taken as the singlet in every method. In ωB97M-V, Ta(NMe2)2⁺ is a mixture of spins (⟨S²⟩ is 0.69, against 0.00 for a pure singlet), and no energy is corrected for that.", "ωB97M-V": 11.59, "PBE0-D3(BJ)": 11.49, "r²SCAN-D4": 11.46, "B2GP-PLYP-D3(BJ)": 11.87}, {"member": "e⁻ + Mo(NtBu)(NMe2)2 → Mo(NMe2)2⁺ + NtBu + 2 e⁻", "note": "The methods disagree on the spin of Mo(NtBu)(NMe2)2: the triplet is lower in PBE0-D3(BJ), by up to 0.02 eV. The relaxed Mo(NtBu)(NMe2)2 is taken as the singlet in every method.", "ωB97M-V": 10.45, "PBE0-D3(BJ)": 10.12, "r²SCAN-D4": 10.13, "B2GP-PLYP-D3(BJ)": 10.87}], "agreement": {"margin": 0.05, "all methods": {"on_each_member's_sign": {"agree": 2, "disagree": 0}, "on_each_pair's_order": {"agree": 1, "disagree": 0}}, "PBE0-D3(BJ) against ωB97M-V": {"on_each_member's_sign": {"agree": 2, "disagree": 0}, "on_each_pair's_order": {"agree": 1, "disagree": 0}, "mean_difference": -0.215, "mean_absolute_difference_as_percent_of_the_mean_size": 2.0, "mean_absolute_difference_in_changes_between_members_as_percent_of_their_mean_size": 20.2}, "r²SCAN-D4 against ωB97M-V": {"on_each_member's_sign": {"agree": 2, "disagree": 0}, "on_each_pair's_order": {"agree": 1, "disagree": 0}, "mean_difference": -0.225, "mean_absolute_difference_as_percent_of_the_mean_size": 2.0, "mean_absolute_difference_in_changes_between_members_as_percent_of_their_mean_size": 16.7}, "B2GP-PLYP-D3(BJ) against ωB97M-V": {"on_each_member's_sign": {"agree": 2, "disagree": 0}, "on_each_pair's_order": {"agree": 1, "disagree": 0}, "mean_difference": 0.35, "mean_absolute_difference_as_percent_of_the_mean_size": 3.2, "mean_absolute_difference_in_changes_between_members_as_percent_of_their_mean_size": 12.3}}}, {"quantity": "the threshold at 0 K of dissociative attachment, with the electron on what remains, in eV", "methods_and_checks": ["A threshold is the least energy that an electron has to bring for the parts at rest, with no barrier or resonance calculated, and a negative one means that the step gives out energy. Single points in PySCF, in a triple-zeta basis with diffuse functions (quadruple zeta for CCSD(T)), on ωB97X-D3(BJ) structures, with a shared spin–orbit shift and, unless the value is vertical, zero-point energy. A member may never have been made. Each ion has the lowest form that any start reached. Other isomers weren't searched for, and may lie lower. Thresholds of attachment aren't checked against measurements."], "members": [{"member": "e⁻ + Ta(NtBu)(NMe2)2 → Ta(NMe2)2⁻ + NtBu", "note": "In the reference determinant of B2GP-PLYP-D3(BJ), Ta(NMe2)2⁻ is a mixture of spins (⟨S²⟩ is 2.29, against 2.00 for a pure triplet), which makes B2GP-PLYP-D3(BJ) less sure.", "ωB97M-V": 5.73, "PBE0-D3(BJ)": 5.77, "r²SCAN-D4": 5.85, "B2GP-PLYP-D3(BJ)": 6.21}, {"member": "e⁻ + Mo(NtBu)(NMe2)2 → Mo(NMe2)2⁻ + NtBu", "note": "The methods disagree on the spin of Mo(NtBu)(NMe2)2: the triplet is lower in PBE0-D3(BJ), by up to 0.02 eV. The relaxed Mo(NtBu)(NMe2)2 is taken as the singlet in every method. In the reference determinant of B2GP-PLYP-D3(BJ), Mo(NMe2)2⁻ is a mixture of spins (⟨S²⟩ is 4.14, against 3.75 for a pure quartet), which makes B2GP-PLYP-D3(BJ) less sure.", "ωB97M-V": 4.01, "PBE0-D3(BJ)": 4.03, "r²SCAN-D4": 4.18, "B2GP-PLYP-D3(BJ)": 4.78}], "agreement": {"margin": 0.05, "all methods": {"on_each_member's_sign": {"agree": 2, "disagree": 0}, "on_each_pair's_order": {"agree": 1, "disagree": 0}}, "PBE0-D3(BJ) against ωB97M-V": {"on_each_member's_sign": {"agree": 2, "disagree": 0}, "on_each_pair's_order": {"agree": 1, "disagree": 0}, "mean_difference": 0.03, "mean_absolute_difference_as_percent_of_the_mean_size": 0.6, "mean_absolute_difference_in_changes_between_members_as_percent_of_their_mean_size": 1.2}, "r²SCAN-D4 against ωB97M-V": {"on_each_member's_sign": {"agree": 2, "disagree": 0}, "on_each_pair's_order": {"agree": 1, "disagree": 0}, "mean_difference": 0.145, "mean_absolute_difference_as_percent_of_the_mean_size": 3.0, "mean_absolute_difference_in_changes_between_members_as_percent_of_their_mean_size": 2.9}, "B2GP-PLYP-D3(BJ) against ωB97M-V": {"on_each_member's_sign": {"agree": 2, "disagree": 0}, "on_each_pair's_order": {"agree": 1, "disagree": 0}, "mean_difference": 0.625, "mean_absolute_difference_as_percent_of_the_mean_size": 12.8, "mean_absolute_difference_in_changes_between_members_as_percent_of_their_mean_size": 16.9}}}]}